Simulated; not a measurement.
{"formula": "Ta7(P2O7)8", "space_group": "P-1", "property": "Bader charges", "method": {"name": "r²SCAN, with Bader's analysis of the density", "program": "our DFT code", "known_error": "In our tests on over 100 crystals, our DFT code's and VASP's mean charges of an element differed by 0.01 e in the median, and by about 0.3 e at most, in perchlorates, where our DFT code's match a calculation with all the electrons."}, "notes": ["Sites are numbered by element in the order of the structure's list, and are given only where an element's atoms differ by 0.05 e or more.", "A Bader charge is not an oxidation state: in a salt it's usually smaller, and in an alloy it also counts how the atoms share the space.", "Our own script averages the atoms' charges, and gives any maximum of the density on a bond between two like atoms of a non-metal or metalloid to those atoms.", "Electrons between the atoms, as in an electride, count as an atom's unless the density has a maximum there.", "The values leave out spin–orbit coupling.", "The remaining notes are on the crystal's structure and ground state.", "Without a U, r²SCAN can turn an insulating oxide or halide with moments into a metal.", "The magnetic orders were compared without spin–orbit coupling, which is strong on Ta, and can change which is lowest.", "r²SCAN can give a metal moments that are too large, or that the real one lacks, and can choose the wrong order."], "caution": "The crystal's structure or ground state is in some doubt; see the notes after the results.", "values": {"mean_charges_e": {"Ta": 3.01, "P": 3.9, "O": -1.49}, "charges_of_unlike_sites_e": {"Ta1": 2.82, "Ta2": 2.95, "Ta3": 3.13, "Ta4": 3.06, "Ta5": 3.16, "Ta6": 3.14, "Ta7": 2.84, "P1": 3.92, "P2": 3.92, "P3": 3.84, "P4": 3.93, "P5": 3.84, "P6": 3.93, "P7": 3.93, "P8": 3.85, "O1": -1.48, "O2": -1.51, "O3": -1.49, "O4": -1.47, "O5": -1.44, "O6": -1.49, "O7": -1.45, "O8": -1.51, "O9": -1.49, "O10": -1.43, "O11": -1.52, "O12": -1.6, "O13": -1.49, "O14": -1.6, "O15": -1.6, "O16": -1.61, "O17": -1.49, "O18": -1.47, "O19": -1.46, "O20": -1.45, "O21": -1.48, "O22": -1.46, "O23": -1.44, "O24": -1.45, "O25": -1.48, "O26": -1.48, "O27": -1.43, "O28": -1.44}, "mean_basin_volumes_Å3": {"Ta": 9.6, "P": 2.9, "O": 16.9}}, "structure": {"cell": {"a": 11.52, "b": 11.543, "c": 11.583, "alpha": 60.27, "beta": 60.41, "gamma": 60.35}, "sites": [["Ta", "1a", 0, 0, 0], ["Ta", "1b", 0, 0, 0.5], ["Ta", "1c", 0, 0.5, 0], ["Ta", "1d", 0.5, 0, 0], ["Ta", "1e", 0.5, 0.5, 0], ["Ta", "1f", 0.5, 0, 0.5], ["Ta", "1g", 0, 0.5, 0.5], ["P", "2i", 0.0886, 0.2924, 0.8149], ["P", "2i", 0.1875, 0.92, 0.7021], ["P", "2i", 0.2005, 0.7114, 0.3778], ["P", "2i", 0.2046, 0.1974, 0.1936], ["P", "2i", 0.2968, 0.6085, 0.8033], ["P", "2i", 0.3004, 0.817, 0.0649], ["P", "2i", 0.3105, 0.3039, 0.3026], ["P", "2i", 0.3997, 0.1943, 0.7013], ["O", "2i", 0.0021, 0.8017, 0.0725], ["O", "2i", 0.046, 0.3784, 0.6851], ["O", "2i", 0.0706, 0.005, 0.7978], ["O", "2i", 0.0821, 0.3856, 0.8782], ["O", "2i", 0.0973, 0.8382, 0.4345], ["O", "2i", 0.1036, 0.3388, 0.1327], ["O", "2i", 0.1158, 0.6095, 0.4449], ["O", "2i", 0.1301, 0.105, 0.3291], ["O", "2i", 0.1321, 0.9139, 0.6115], ["O", "2i", 0.1578, 0.5699, 0.8946], ["O", "2i", 0.1666, 0.359, 0.3985], ["O", "2i", 0.1947, 0.7811, 0.2171], ["O", "2i", 0.2091, 0.9286, 0.9739], ["O", "2i", 0.2412, 0.1825, 0.7842], ["O", "2i", 0.2448, 0.7681, 0.8036], ["O", "2i", 0.305, 0.2274, 0.2243], ["O", "2i", 0.306, 0.1229, 0.0862], ["O", "2i", 0.3097, 0.9801, 0.6107], ["O", "2i", 0.3451, 0.6549, 0.3747], ["O", "2i", 0.3654, 0.6012, 0.6627], ["O", "2i", 0.3707, 0.42, 0.1861], ["O", "2i", 0.3824, 0.6858, 0.0203], ["O", "2i", 0.3832, 0.5259, 0.9066], ["O", "2i", 0.3937, 0.3397, 0.6216], ["O", "2i", 0.4074, 0.867, 0.0507], ["O", "2i", 0.4166, 0.1909, 0.3778], ["O", "2i", 0.4645, 0.1072, 0.8225], ["O", "2i", 0.471, 0.0877, 0.6213]], "relaxed_in": "r²SCAN", "starting_structure": "a calculated one from the Materials Project"}, "ground_state": {"method": "r²SCAN", "program": "our DFT code", "energy_above_hull_meV_per_atom": 43, "magnetic_order": "ferromagnetic", "kind_of_order_is_decided_in_this_method": false}, "notes_on_the_results": {"notes": ["The basins leave out 4% of the cell, where the density is under 0.001 electrons per bohr³.", "The remaining notes are on the crystal's structure and ground state.", "The crystal's relaxation began in space group R-3 with 79 atoms in the primitive cell, and didn't keep that symmetry.", "The magnetic order is undecided, since the lowest states are too close to rank with confidence.", "The ground state's Fermi level lies about 0.3 eV above a gap of about 2.9 eV, with 3 electrons between them for every 79 atoms. A functional without exact exchange, or a high symmetry, can spread out a carrier that the real crystal traps."]}, "run_times": {"this_property": ["Our DFT code, r²SCAN single point with Bader charges (79 atoms, 108 k-points, spin-polarised): 24 min on 16 vCPUs (AMD EPYC)."]}}